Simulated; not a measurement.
{"formula": "K4Ru(NO2)6", "space_group": "R-3", "property": "Seebeck coefficient against doping and temperature", "of": {"carriers": "electrons"}, "method": {"name": "Boltzmann equation at a constant relaxation time, on r²SCAN's bands with spin–orbit coupling", "program": "The DFT code and BoltzTraP2 26.3.1", "known_error": "In our only tests with gaps over 1 eV in r²SCAN, on three oxides and TiCoSb, whose gaps reach 2.2 eV, it fell short of all 14 measured coefficients, typically by a third."}, "notes": ["BoltzTraP2 interpolated the bands from 19 k-points that symmetry leaves distinct, and misses further points near the edges by about 2 meV.", "Each mass is that of one parabolic band with as many electrons and the same conductivity or Seebeck coefficient.", "The values without an axis are for grains of all orientations side by side.", "While one sign of carrier conducts, the coefficient depends on how the relaxation time changes with energy, and not on its length. The second set of values has scattering in proportion to the density of states, which in doped crystals missed measurements by more, nearly always falling short, and sometimes had the wrong sign.", "Doping only moves the Fermi level in the static crystal's bands, which is crude at 10²¹ per cm³. Phonon drag and polarons are left out, and whether the crystal can be so doped or so heated isn't calculated.", "The remaining notes are on the crystal's structure and ground state.", "The gap in r²SCAN is typically 20 to 30% too narrow, by our tests."], "caution": "Some of these results are doubtful; see the notes after them.", "structure": {"cell": {"a": 7.41, "c": 22.289}, "sites": [["K", "6c", 0, 0, 0.1908], ["K", "6c", 0, 0, 0.38], ["Ru", "3a", 0, 0, 0], ["N", "18f", 0.0764, 0.5436, 0.6123], ["O", "18f", 0.0272, 0.7623, 0.7139], ["O", "18f", 0.0218, 0.7501, 0.9028]], "relaxed_in": "r²SCAN", "starting_structure": "a measured one from the Crystallography Open Database"}, "values": {"net_doping_per_cm3": [1e+18, 1e+19, 1e+20, 1e+21], "seebeck_coefficient_microvolt_per_K": {"300 K": [-763, -564, -366, -174], "600 K": [-817, -618, -420, -220], "900 K": [-830, -632, -433, -231]}, "seebeck_coefficient_with_scattering_by_density_of_states_microvolt_per_K": {"300 K": [-710, -511, -314, -125], "600 K": [-788, -590, -391, -194], "900 K": [-815, -616, -418, -218]}, "seebeck_coefficient_by_axis_microvolt_per_K": {"a": {"300 K": [-757, -559, -361, -167], "600 K": [-810, -612, -414, -214], "900 K": [-826, -627, -428, -227]}, "c": {"300 K": [-770, -571, -373, -182], "600 K": [-823, -625, -426, -227], "900 K": [-835, -636, -438, -236]}}, "conductivity_over_relaxation_time_1e18_per_ohm_m_s": {"300 K": [0.0023, 0.023, 0.22, 1.9], "600 K": [0.0012, 0.012, 0.11, 1.1], "900 K": [0.00078, 0.0078, 0.077, 0.72]}, "conductivity_over_relaxation_time_by_axis_1e18_per_ohm_m_s": {"a": {"300 K": [0.0019, 0.019, 0.18, 1.5], "600 K": [0.00091, 0.0091, 0.09, 0.82], "900 K": [0.0006, 0.006, 0.06, 0.55]}, "c": {"300 K": [0.003, 0.03, 0.3, 2.5], "600 K": [0.0016, 0.016, 0.16, 1.5], "900 K": [0.0011, 0.011, 0.11, 1.1]}}, "fermi_level_above_the_conduction_band_bottom_eV": {"300 K": [-0.18, -0.12, -0.06, 0.0], "600 K": [-0.42, -0.3, -0.18, -0.06], "900 K": [-0.67, -0.49, -0.31, -0.13]}, "conductivity_mass_in_electron_masses": {"300 K": [12, 12, 13, 15], "600 K": [24, 24, 25, 27], "900 K": [36, 36, 36, 39]}, "seebeck_mass_in_electron_masses": {"300 K": [8.0, 8.0, 8.0, 7.6], "600 K": [6.1, 6.1, 6.1, 5.7], "900 K": [4.5, 4.5, 4.5, 4.2]}, "highest_power_factor_over_relaxation_time_1e10_W_per_m_K2_s": {"300 K": 5.7, "600 K": 5.1, "900 K": 3.9}, "doping_at_that_power_factor_per_cm3": {"300 K": 8e+20, "600 K": 1e+21, "900 K": 1e+21}, "seebeck_coefficient_at_that_power_factor_microvolt_per_K": {"300 K": -189, "600 K": -220, "900 K": -231}, "gap_of_these_bands_eV": 2.7}, "ground_state": {"method": "r²SCAN", "program": "dft", "energy_above_hull_meV_per_atom": 97, "magnetic_order": "none"}, "notes_on_the_results": {"notes": ["The electrons are so heavy that they may hop rather than move in bands, which the calculation assumes.", "The bands have a gap of 2.70 eV, against a gap of 2.77 eV without spin–orbit coupling.", "Within 0.3 eV of their bottom, the conduction bands have minima at the zone-boundary point k = (0, 0.5, 1) (3 valleys), at the zone-boundary point k = (0, 0, 1.5) (one valley, 0.07 eV higher) and at the zone-boundary point k = (0, 0, 1.5) (one valley, 0.10 eV higher). Here k is in the reciprocal axes of the conventional cell. Valleys with a barrier of under 15 meV between them count as one.", "The highest power factor is sought among the dopings of 10¹⁷ to 10²¹ per cm³ that give the coefficient the carriers' own sign, and leave the Fermi level within 0.5 eV of the gap. At 600 and 900 K it is still rising at one of those limits."]}, "run_times": {"this_property": ["r²SCAN+SOC single point with band energies, 2 runs (23 atoms, 25 k-points): 14 s (bands at 19 k-points) and 23 s (bands at 40 k-points) on 16 vCPUs.", "BoltzTraP2, band interpolation and Boltzmann transport (23 atoms, 13 bands, 19 irreducible k-points): 4 s on 4 vCPUs (AMD EPYC).", "BoltzTraP2, band interpolation and search for valleys (23 atoms, 13 bands, 19 irreducible k-points): 2 s on 4 vCPUs (AMD EPYC).", "Together these used 10 vCPU-minutes."]}}